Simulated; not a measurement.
{"formula": "SrPd5Si2", "space_group": "Immm", "property": "optical response and colour of a metal", "method": {"name": "r²SCAN", "program": "dft", "known_error": "In our tests on 21 metals, its reflectance near 633 nm missed the measured one by 4 percentage points in the median, but by 19 to 28 in copper, TiN and AuAl₂, and in an earlier test by 38 in VN."}, "notes": ["The spectrum is that of independent particles, without local fields or spin–orbit coupling. The free electrons' damping isn't calculated, but taken as 0.1 eV. The transitions between bands are smeared by 0.1 eV, and their lifetimes, which would smooth peaks and dips, are left out.", "A reflectance is a flat surface's at normal incidence, and the colour is that of its mirror reflection in daylight. They and ε are means over polarisations. The film is free-standing and has that mean ε, and the sunlight is AM1.5G. The sphere is far smaller than the wavelength, and a value for a range is a mean over photon energy.", "The lowest plasmon is taken as the first energy at which ε₁ rises through zero with an ε₂ under 2, or under 5 if that zero is sharp. The strongest peak of energy loss can lie far higher. Over 8 eV ε₁ often grazes zero, so the plasmon can be many eV wide, and another zero could have counted. Its energy hasn't been tested against measurement."], "structure": {"cell": {"a": 3.917, "b": 6.99, "c": 10.057}, "sites": [["Sr", "2a", 0, 0, 0], ["Pd", "2d", 0.5, 0, 0.5], ["Pd", "8l", 0, 0.1957, 0.3436], ["Si", "4j", 0.5, 0, 0.2646]], "relaxed_in": "r²SCAN", "starting_structure": "a calculated one from the Alexandria database"}, "values": {"unscreened_plasma_energy_of_free_electrons_eV": 4.25, "least_unscreened_plasma_energy_over_polarisations_eV": 3.22, "polarisation_of_plasmon_and_onset": "along b", "lowest_plasmon_eV": 14.42, "interband_onset_eV": null, "reflectance_percent": {"450 nm": 52, "550 nm": 56, "633 nm": 57, "650 nm": 57}, "permittivity_at_633_nm": {"ε1": -4.5, "ε2": 17}, "interband_ε2": {"0.5 eV": 50, "0.75 eV": 45, "1 eV": 33, "1.25 eV": 25, "1.5 eV": 24, "2 eV": 17, "3 eV": 9.5, "5 eV": 4.8}, "plasmonic_quality_−ε1/ε2_at_633_nm": 0.26, "colour_CIELAB": {"L*": 80, "a*": -1, "b*": 4, "C*": 4}, "sunlight_absorbed_by_an_opaque_piece_percent": 39, "daylight_through_a_10_nm_film_percent": 28, "width_of_hyperbolic_range_eV": 0.0, "absorption_of_a_small_sphere_in_water_um2_per_um3": {"400 to 700 nm": 21, "700 to 1350 nm": 5.5}, "mean_interband_ε2_from_800_to_2500_nm": 35}, "ground_state": {"method": "r²SCAN", "program": "dft", "energy_above_hull_meV_per_atom": 2, "magnetic_order": "none"}, "notes_on_the_results": {"notes": ["The free electrons' plasma energy is 4.25 eV (3.4 along a, 5.6 along b and 3.2 along c). The plasmon is given for light polarised along b, where the crystal conducts best. That polarisation's ε₁ first rises through zero at 5.49 eV, but with an ε₂ of 3.7 that is too damped to count as a plasmon. With such a loss a zero counts only if its width is under a fifth of its energy, and this one's width is 2.90 eV. The lowest zero that is sharp, or has little loss, is the plasmon at 14.42 eV.", "For light polarised along b, the ε₂ of the transitions between bands is already over 1 at 0.3 eV, the lowest energy that is looked at, so no onset is given. A clear window, in which it stays under 1 just above the plasmon, is looked for only where the plasmon lies under 5 eV.", "At 633 nm, depending on the polarisation, it reflects 55% along a, 59% along b and 57% along c, a contrast of 3 points by the unrounded values.", "The absorption of a small sphere of it in water has no strong, clear peak between 0.5 and 5 eV, but rises to 75 μm² per μm³ by 5 eV. The sphere's plasmon needs ε₁ near −3.5 and a small ε₂.", "From 4.40 eV to 6.29 eV, ε₁ is negative for one polarisation and positive for another, and that is the widest of several such stretches. But to count as hyperbolic it has to be larger in size than ε₂ in both, and no such range is 0.05 eV wide. Within that stretch it comes nearest at 4.88 eV, where ε is −0.60 + 5.2i along a, −1.2 + 4.7i along b and 0.96 + 4.5i along c."]}, "run_times": {"this_property": ["r²SCAN single point with independent-particle optics (8 atoms, 540 k-points, 72 empty bands, k·p interpolation between the k-points): 35 min on 4 vCPUs (AMD EPYC)."]}}